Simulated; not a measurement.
{"formula": "ZrRuPtIn", "space_group": "F-43m", "property": "Bader charges", "method": {"name": "r²SCAN, with Bader's analysis of the density", "program": "our DFT code", "known_error": "In our tests on over 100 crystals, our DFT code's and VASP's mean charges of an element differed by 0.01 e in the median, and by about 0.3 e at most, in perchlorates, where our DFT code's match a calculation with all the electrons."}, "notes": ["A Bader charge is not an oxidation state: in a salt it's usually smaller, and in an alloy it also counts how the atoms share the space.", "Our own script averages the atoms' charges, and gives any maximum of the density on a bond between two like atoms of a non-metal or metalloid to those atoms.", "Electrons between the atoms, as in an electride, count as an atom's unless the density has a maximum there.", "The values leave out spin–orbit coupling.", "The remaining notes are on the crystal's structure and ground state.", "The magnetic orders were compared without spin–orbit coupling, which is strong on Ru, and can change which is lowest.", "r²SCAN can give a metal moments that are too large, or that the real one lacks, and can choose the wrong order."], "structure": {"cell": {"a": 6.536}, "sites": [["Zr", "4a", 0, 0, 0], ["Ru", "4c", 0.25, 0.25, 0.25], ["Pt", "4d", 0.75, 0.75, 0.75], ["In", "4b", 0.5, 0.5, 0.5]], "relaxed_in": "r²SCAN", "starting_structure": "a calculated one from the Alexandria database"}, "values": {"mean_charges_e": {"Zr": 1.73, "Ru": -0.83, "Pt": -1.43, "In": 0.53}, "mean_basin_volumes_Å3": {"Zr": 12.7, "Ru": 19.4, "Pt": 22.1, "In": 15.6}}, "ground_state": {"method": "r²SCAN", "program": "our DFT code", "energy_above_hull_meV_per_atom": 74, "magnetic_order": "antiferromagnetic"}, "run_times": {"this_property": ["Our DFT code, r²SCAN single point with Bader charges (8 atoms, 1,728 k-points, spin-polarised): 47 s on 16 vCPUs (Intel Xeon)."]}}